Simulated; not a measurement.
{"formula": "BiScS3", "space_group": "P2_1/m", "property": "electronic permittivity and Born charges", "method": {"name": "HSE06 perturbation theory, with the ions held, on the structure from r²SCAN+rVV10", "program": "dft", "known_error": "In our tests of HSE06 on 19 crystals without moments, the electronic permittivity was typically 2% from the measured one, and at worst 35% too low."}, "notes": ["Those differ slightly, which adds to the error of any difference between the runs, and can by itself fail a check.", "The indices and the reflectance, at normal incidence, hold well below the gap and above the vibrations, and the polarisability is by Clausius and Mossotti's relation. A single permittivity is a mean over directions, and the single index and the reflectance follow from the mean electronic permittivity. The principal indices are listed lowest first, and the birefringence is their spread.", "Tensors have x along a and y in the plane of a and b, and a Born tensor is that of the atom at its site's listed position, with a row for each direction of the field. An element's sites are numbered in the structure's order.", "The structure's stability wasn't tested in HSE06.", "The values leave out spin–orbit coupling.", "The remaining notes are on the crystal's structure and ground state.", "Without spin–orbit coupling, the gap in r²SCAN+rVV10 of a compound of Pb, Bi or Po can be far wider than the real one, as it is in PbTe and Bi₂Te₃.", "With spin–orbit coupling a gap in r²SCAN+rVV10 is usually too narrow, so it needn't be nearer the real one than the gap without."], "caution": "Some of these results are doubtful; see the notes after them.", "values": {"electronic_permittivity": 7.54, "refractive_index": 2.75, "principal_refractive_indices": [2.448, 2.832, 2.935], "birefringence": 0.487, "reflectance_below_the_gap": 0.217, "electronic_polarisability_Å3_per_formula_unit": 20.5, "electronic_permittivity_tensor": [[6.24, 0, 0.77], [0, 8.02, 0], [0.77, 0, 8.37]], "born_charges_e": [{"site": "Bi", "mean": 4.51, "tensor": [[2.2, 0, 0.97], [0, 4.97, 0], [1.09, 0, 6.35]]}, {"site": "Sc", "mean": 3.83, "tensor": [[4.26, 0, 0.29], [0, 4.27, 0], [0.02, 0, 2.96]]}, {"site": "S1", "mean": -2.78, "tensor": [[-2.77, 0, -1.23], [0, -2.48, 0], [-1.22, 0, -3.1]]}, {"site": "S2", "mean": -2.39, "tensor": [[-0.91, 0, -0.5], [0, -3.34, 0], [-0.38, 0, -2.91]]}, {"site": "S3", "mean": -3.17, "tensor": [[-2.78, 0, 0.46], [0, -3.43, 0], [0.49, 0, -3.31]]}]}, "structure": {"cell": {"a": 6.365, "b": 3.831, "c": 10.6, "beta": 103.85}, "sites": [["Bi", "2e", 0.1316, 0.25, 0.1599], ["Sc", "2e", 0.2622, 0.25, 0.5174], ["S", "2e", 0.5184, 0.25, 0.3557], ["S", "2e", 0.7262, 0.25, 0.9698], ["S", "2e", 0.9536, 0.25, 0.6301]], "relaxed_in": "r²SCAN+rVV10", "starting_structure": "a calculated one from the Alexandria database"}, "ground_state": {"method": "r²SCAN+rVV10", "program": "dft", "energy_above_hull_meV_per_atom": 50, "magnetic_order": "none"}, "notes_on_the_results": {"notes": ["The field's k-mesh was a little too coarse. So HSE06's response is corrected by two thirds of the change that r²SCAN shows from that mesh to a converged one, since HSE06's electronic permittivity changed by about that share in our tests. Uncorrected, the mean electronic permittivity is 7.47.", "Where the gap without exact exchange is narrow or closed, as it is here, HSE06's electronic permittivity can be far off. In our test on PbS, as HSE06 relaxed it, it was 24% too low."]}, "run_times": {"this_property": ["HSE06 single point (10 atoms, 18 k-points): 13 s on 16 vCPUs (AMD EPYC).", "HSE06 DFPT permittivity and Born charges with their ground state (10 atoms, 18 k-points): 8.3 min on 16 vCPUs (AMD EPYC).", "HSE06 DFPT permittivity and Born charges with their ground state (10 atoms, 80 k-points): 19 min on 32 vCPUs (AMD EPYC).", "r²SCAN DFPT permittivity and Born charges with their ground state (10 atoms, 18 k-points): 60 s on 4 vCPUs (AMD EPYC).", "r²SCAN DFPT permittivity and Born charges with their ground state (10 atoms, 80 k-points): 69 s on 16 vCPUs (AMD EPYC).", "r²SCAN DFPT permittivity and Born charges with their ground state (10 atoms, 60 k-points, further k-points of its own for the field's response): 23 s on 16 vCPUs (AMD EPYC).", "Together these used 13 vCPU-hours."]}}